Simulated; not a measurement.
{"title": "The residual resistivity of Rh2Si (space group Pnma) with vacancies on sites of Rh, 6.2 for each 100 of all its sites, which is 9% of its Rh sites", "composition, at.%": {"Si": 35.6, "Rh": 64.4}, "the perfect crystal": "Rh2Si (space group Pnma), Pnma (62)", "series": ["The residual resistivity of Rh2Si (space group Pnma) with vacancies on sites of Rh", "The residual resistivity of Rh2Si (space group Pnma) with defects, about 6 for each 100 of all the crystal's sites", "The residual resistivity of silicides with vacancies on sites of the other element, about 6 for each 100 of all the crystal's sites"], "method": "The Kubo–Greenwood formula, summed by our own script on the levels and velocities of plane-wave PAW DFT in VASP 6.6.1, in r²SCAN, PBEsol and LDA, all on structures that PBEsol relaxed at 400 eV on 2×2×2 k-points. Each method has one self-consistent run on each cell, on 8 other inequivalent k-points, at 400 eV, with a Gaussian smearing of 0.1 eV and the PBE PAW datasets Si and Rh. The runs have no spin, and no moments were tried. A periodic cell conducts perfectly by itself, so each one's conductivity, as a mean over directions, was summed with an added scattering rate η of 0.1 to 0.5 eV (a Lorentzian's half width), and fitted to 1/(ρ + aη) + cη. The result is the cells' mean ρ, and the extrapolation is our own. The atoms are at rest, so it leaves out phonons, as well as grain boundaries, surfaces, spin–orbit coupling and localisation beyond the cell.", "structures found by": "Three supercells of different shapes each had 64 Si and 128 Rh sites. In each, 12 random Rh atoms were taken out. Each cell was shaken and relaxed on the learned potential PET-MAD, and PBEsol then relaxed its atoms and its cell. The disorder is frozen in, and wasn't annealed. We didn't calculate whether the crystal would hold so much, or would hold it in this form, so a real film may instead have other defects, clusters or a second phase.", "our tests": "We compared about 680 of our results with about 3 defects for each 100 sites, in PBEsol, with the dilute limit by another method and program, which they needn't match exactly. In hosts with ample carriers, about 530 defects with no spin gave a median of 0.99 times that limit, with four fifths between 0.78 and 1.22 times, and all between 0.3 and 2.5. Another 70 weak scatterers, whose limit is under 5 µΩ·cm, gave 0.8 to 2.3 times, and 34 that were run with spin 0.2 to 1.9. In semimetals and other hosts with few carriers, 46 gave 0.1 to 3.3 times. That leaves out the cases that we call unresolved and ten whose guests lay in another place, and no larger amount was compared. The functionals share these errors, so their spread is no bound on them.", "lab check": "This method narrowly passed its lab check on crystals. r²SCAN (or PBEsol, for three with moments) was off by a factor of 1.32 on average, where our limit for passing is 1.35, against the measured residual resistivities of 21 crystals with 2 to 26% of vacancies or solutes. It gave 0.6 to 1.3 times the measured value, but 3.5 times for one nitride whose perfect crystal is unstable. It put in the right order all ten pairs that differ only in amount, and whose measured values differ by over 20%. None had interstitials or exchanged atoms, and none was of NiAl, TiN, Ru, Mo, Rh or Ir.", "doubts": ["Some of these results are doubtful; see the notes after them."], "results": {"r²SCAN": {"the residual resistivity, in µΩ·cm": 121, "the same from each cell alone, µΩ·cm": [123, 127, 112], "the same from η of 0.2 to 0.6 eV, µΩ·cm": 124, "the same for the perfect crystal, which should give zero, µΩ·cm": 20.4, "states at the Fermi level, per eV and atom": 0.6, "the perfect crystal's states there": 0.73}, "PBEsol": {"the residual resistivity, in µΩ·cm": 119, "the same from each cell alone, µΩ·cm": [122, 126, 110], "the same from η of 0.2 to 0.6 eV, µΩ·cm": 123, "the same for the perfect crystal, which should give zero, µΩ·cm": 20.6, "states at the Fermi level, per eV and atom": 0.64, "the perfect crystal's states there": 0.78}, "LDA": {"the residual resistivity, in µΩ·cm": 118, "the same from each cell alone, µΩ·cm": [121, 125, 109], "the same from η of 0.2 to 0.6 eV, µΩ·cm": 122, "the same for the perfect crystal, which should give zero, µΩ·cm": 20.5, "states at the Fermi level, per eV and atom": 0.64, "the perfect crystal's states there": 0.79}}, "the methods' range, as % of their mean": 3, "the resistivity over the number of defects for each 100 of all the sites, µΩ·cm": {"r²SCAN": 19, "PBEsol": 19, "LDA": 19}, "the relaxed cells, in PBEsol": {"density, g/cm³": 9.38, "the perfect crystal's density, g/cm³": 9.98, "swelling over the perfect crystal with as many sites, % by volume (unsure by 0.5 points or more)": -2.4, "the largest principal strain of any cell against the perfect crystal, at equal volumes, % (unsure by up to 2 points)": 1.8, "rms move of the atoms from their sites, Å": 0.14, "shortest and typical distance from an atom of the first element to the nearest of the second, Å": {"Si–Si": [3.14, 3.33], "Si–Rh": [2.27, 2.37], "Rh–Rh": [2.62, 2.73]}}, "the first cell": {"vectors, Å": [[5.393, -11.704, 0.034], [10.769, 7.795, 0.066], [0.087, -0.001, 14.437]], "atoms, Å": [["Si", 4.28, 0.94, 2.87], ["Si", 6.7, -8.81, 4.44], ["Si", 1.49, 0.97, 0.84], ["Si", 9.52, -8.66, 6.58], ["Si", 4.21, 0.96, 10.07], ["Si", 6.66, -8.75, 11.67], ["Si", 1.55, 1.02, 8.01], ["Si", 9.38, -8.83, 13.72], ["Si", 9.67, -6.87, 2.9], ["Si", 6.59, -4.93, 4.37], ["Si", 6.77, -6.81, 0.84], ["Si", 9.6, -4.95, 6.61], ["Si", 9.67, -6.85, 10.0], ["Si", 6.7, -4.89, 11.57], ["Si", 6.86, -6.78, 8.07], ["Si", 9.45, -4.89, 13.66], ["Si", 9.66, -2.95, 2.93], ["Si", 6.64, -1.04, 4.43], ["Si", 6.99, -2.91, 0.73], ["Si", 9.2, -1.01, 6.6], ["Si", 9.65, -2.79, 10.29], ["Si", 7.0, -0.91, 11.5], ["Si", 6.96, -3.06, 7.97], ["Si", 9.45, -0.9, 13.7], ["Si", 9.61, 1.0, 2.86], ["Si", 6.56, 2.93, 4.35], ["Si", 6.9, 0.92, 0.7], ["Si", 9.28, 2.97, 6.53], ["Si", 9.6, 0.91, 10.36], ["Si", 6.71, 2.77, 11.48], ["Si", 7.03, 0.99, 8.1], ["Si", 9.54, 2.85, 13.85], ["Si", 9.53, 4.98, 3.02], ["Si", 11.76, -4.86, 4.29], ["Si", 6.93, 4.86, 0.76], ["Si", 14.69, -4.89, 6.57], ["Si", 9.7, 4.92, 10.22], ["Si", 11.84, -4.89, 11.47], ["Si", 6.84, 4.88, 8.01], ["Si", 14.69, -4.81, 13.83], ["Si", 14.78, -2.78, 3.04], ["Si", 11.99, -0.93, 4.45], ["Si", 12.35, -2.9, 0.81], ["Si", 14.68, -1.05, 6.47], ["Si", 14.99, -2.91, 10.23], ["Si", 11.99, -0.97, 11.62], ["Si", 12.18, -2.99, 8.03], ["Si", 14.81, -0.82, 13.85], ["Si", 4.09, -6.89, 2.79], ["Si", 11.85, 2.99, 4.34], ["Si", 11.92, 1.08, 0.74], ["Si", 3.83, -4.9, 6.45], ["Si", 4.22, -6.86, 10.14], ["Si", 12.02, 2.96, 11.75], ["Si", 12.32, 0.94, 8.04], ["Si", 4.16, -4.93, 13.71], ["Si", 4.19, -2.96, 2.86], ["Si", 1.26, -0.97, 4.39], ["Si", 12.14, 4.71, 0.78], ["Si", 3.99, -0.97, 6.46], ["Si", 4.23, -2.93, 10.09], ["Si", 1.22, -0.95, 11.68], ["Si", 1.59, -2.91, 7.97], ["Si", 3.95, -1.05, 13.72], ["Rh", 5.47, -8.75, 2.33], ["Rh", 5.35, 0.94, 5.1], ["Rh", 8.25, -8.79, 1.49], ["Rh", 2.65, 1.01, 5.85], ["Rh", 1.92, 0.97, 3.14], ["Rh", 9.06, -8.8, 4.2], ["Rh", 4.51, 0.89, 0.51], ["Rh", 6.27, -8.76, 6.77], ["Rh", 5.55, -8.76, 9.46], ["Rh", 5.39, 0.89, 12.16], ["Rh", 8.33, -8.7, 8.63], ["Rh", 2.62, 0.92, 13.07], ["Rh", 1.86, 1.0, 10.37], ["Rh", 9.05, -8.79, 11.37], ["Rh", 4.67, 0.99, 7.77], ["Rh", 6.36, -8.76, 14.05], ["Rh", 5.5, -5.04, 2.14], ["Rh", 10.65, -6.82, 5.2], ["Rh", 8.26, -4.91, 1.45], ["Rh", 8.08, -6.78, 6.0], ["Rh", 7.3, -6.85, 3.17], ["Rh", 9.01, -4.92, 4.16], ["Rh", 9.95, -6.87, 0.51], ["Rh", 6.19, -4.92, 6.72], ["Rh", 5.57, -4.93, 9.4], ["Rh", 10.75, -6.86, 12.3], ["Rh", 8.05, -6.85, 13.04], ["Rh", 7.33, -6.84, 10.37], ["Rh", 9.12, -4.89, 11.29], ["Rh", 6.48, -4.86, 13.92], ["Rh", 5.59, -1.02, 2.2], ["Rh", 10.6, -2.99, 5.23], ["Rh", 8.26, -0.94, 1.41], ["Rh", 7.94, -3.0, 5.78], ["Rh", 7.26, -3.01, 3.11], ["Rh", 9.02, -1.01, 4.15], ["Rh", 9.94, -2.92, 0.52], ["Rh", 6.39, -1.01, 6.87], ["Rh", 5.6, -0.96, 9.51], ["Rh", 10.75, -2.89, 12.33], ["Rh", 8.26, -0.68, 9.22], ["Rh", 8.13, -2.8, 12.92], ["Rh", 7.34, -2.97, 10.26], ["Rh", 9.58, -2.92, 7.95], ["Rh", 6.35, -1.01, 13.89], ["Rh", 5.56, 2.88, 2.13], ["Rh", 10.65, 0.98, 5.12], ["Rh", 8.21, 2.85, 1.43], ["Rh", 8.02, 0.91, 5.81], ["Rh", 7.26, 0.95, 3.12], ["Rh", 8.96, 2.94, 4.15], ["Rh", 6.51, 2.96, 6.72], ["Rh", 5.61, 2.99, 9.35], ["Rh", 10.75, 1.15, 12.65], ["Rh", 8.28, 2.92, 8.78], ["Rh", 8.07, 0.83, 12.85], ["Rh", 9.09, 2.92, 11.44], ["Rh", 9.91, 0.98, 7.82], ["Rh", 6.36, 2.85, 13.87], ["Rh", 10.9, -4.9, 2.1], ["Rh", 10.6, 4.94, 5.14], ["Rh", 13.57, -4.78, 1.59], ["Rh", 7.17, 4.88, 3.14], ["Rh", 14.12, -4.8, 4.35], ["Rh", 9.79, 4.92, 0.64], ["Rh", 12.17, -4.91, 6.61], ["Rh", 10.96, -5.04, 9.13], ["Rh", 10.74, 4.85, 12.46], ["Rh", 13.71, -4.89, 8.77], ["Rh", 8.06, 4.78, 13.05], ["Rh", 7.31, 4.85, 10.38], ["Rh", 14.27, -4.86, 11.53], ["Rh", 10.01, 4.86, 7.8], ["Rh", 11.91, -4.84, 13.9], ["Rh", 10.88, -0.86, 2.1], ["Rh", 5.17, -10.63, 5.04], ["Rh", 13.61, -0.87, 1.51], ["Rh", 12.45, -2.83, 3.2], ["Rh", 15.27, -2.86, 0.63], ["Rh", 11.6, -1.06, 6.81], ["Rh", 10.92, -0.96, 9.5], ["Rh", 5.28, -10.71, 12.39], ["Rh", 13.61, -1.02, 8.71], ["Rh", 12.61, -2.95, 10.36], ["Rh", 14.32, -0.98, 11.53], ["Rh", 15.34, -2.92, 7.79], ["Rh", 11.82, -1.02, 13.96], ["Rh", 10.87, 2.84, 1.98], ["Rh", 5.23, -6.93, 4.98], ["Rh", 2.8, -4.98, 1.26], ["Rh", 13.35, 0.76, 5.76], ["Rh", 12.51, 1.01, 3.14], ["Rh", 3.51, -4.92, 4.09], ["Rh", 11.69, 2.89, 6.75], ["Rh", 10.95, 2.88, 9.47], ["Rh", 5.29, -6.82, 12.36], ["Rh", 2.85, -4.88, 8.69], ["Rh", 13.44, 1.08, 13.28], ["Rh", 12.61, 0.98, 10.48], ["Rh", 3.6, -4.88, 11.38], ["Rh", 4.48, -6.84, 7.72], ["Rh", 10.81, 6.93, 2.37], ["Rh", 5.27, -2.95, 5.05], ["Rh", 2.57, -2.9, 5.76], ["Rh", 1.81, -2.93, 3.02], ["Rh", 3.62, -0.99, 4.11], ["Rh", 4.6, -2.95, 0.54], ["Rh", 0.91, -0.94, 6.74], ["Rh", 10.93, 6.87, 9.52], ["Rh", 5.38, -2.93, 12.23], ["Rh", 2.9, -0.94, 8.67], ["Rh", 2.63, -2.99, 13.12], ["Rh", 1.83, -2.91, 10.36], ["Rh", 3.57, -1.0, 11.37], ["Rh", 4.55, -2.94, 7.74], ["Rh", 0.92, -0.98, 14.1]]}, "notes_on_the_results": {"doubts": ["The perfect crystal should give zero, but gives 20 µΩ·cm in r²SCAN, 21 µΩ·cm in PBEsol and 21 µΩ·cm in LDA, as the fit can take low transitions between a crystal's own bands for scattering, and a distorted host may truly scatter. This value may be too high by about as much.", "Even with no defects, the shaken crystal's atoms ended 0.04 Å (rms) from the sites that another functional gave, so the host is unstable, or its structure depends on the functional. Its own distortion is in these values and in the perfect crystal's."]}, "run_times": ["relaxations with the learned potential PET-MAD, and not DFT, 4 runs (180 to 192 atoms): 20 to 57 s each on 4 vCPUs (AMD EPYC, Intel Xeon).", "PBEsol relaxation, in VASP, 4 runs (180 to 192 atoms): 2,019 to 4,600 s each on 32 vCPUs (AMD EPYC, Intel Xeon).", "r²SCAN single point with optical matrix elements, in VASP, 6 runs (180 to 192 atoms): 1,395 to 2,913 s each on 32 vCPUs (AMD EPYC, Intel Xeon).", "PBEsol single point with optical matrix elements, in VASP, 6 runs (180 to 192 atoms): 846 to 1,765 s each on 32 vCPUs (AMD EPYC, Intel Xeon).", "LDA single point with optical matrix elements, in VASP, 6 runs (180 to 192 atoms): 1,437 to 1,989 s each on 32 vCPUs (AMD EPYC)."]}